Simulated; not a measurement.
{"formula": "Ti7Co6", "space_group": "R-3m", "property": "Bader charges", "method": {"name": "r²SCAN, with Bader's analysis of the density", "program": "our DFT code", "known_error": "In our tests on over 100 crystals, our DFT code's and VASP's mean charges of an element differed by 0.01 e in the median, and by about 0.3 e at most, in perchlorates, where our DFT code's match a calculation with all the electrons."}, "notes": ["Sites are numbered by element in the order of the structure's list, and are given only where an element's atoms differ by 0.05 e or more.", "A Bader charge is not an oxidation state: in a salt it's usually smaller, and in an alloy it also counts how the atoms share the space.", "Our own script averages the atoms' charges, and gives any maximum of the density on a bond between two like atoms of a non-metal or metalloid to those atoms.", "Electrons between the atoms, as in an electride, count as an atom's unless the density has a maximum there.", "The remaining notes are on the crystal's structure and ground state.", "r²SCAN puts the magnetic metals Cr, Fe and Co too low in energy beside many of their compounds, so one that has been made can seem unstable, most of all where that element is among its competing phases."], "caution": "The crystal's structure or ground state is in some doubt; see the notes after the results.", "structure": {"cell": {"a": 4.916, "c": 24.657}, "sites": [["Ti", "3a", 0, 0, 0], ["Ti", "6c", 0, 0, 0.167], ["Ti", "6c", 0, 0, 0.3423], ["Ti", "6c", 0, 0, 0.4472], ["Co", "18h", 0.1642, 0.8358, 0.7448]], "relaxed_in": "r²SCAN", "starting_structure": "a calculated one from the Open Quantum Materials Database"}, "values": {"mean_charges_e": {"Ti": 1.02, "Co": -1.19}, "charges_of_unlike_sites_e": {"Ti1": 0.98, "Ti2": 1.07, "Ti3": 1.1, "Ti4": 0.92}, "mean_basin_volumes_Å3": {"Ti": 11.3, "Co": 15.4}}, "ground_state": {"method": "r²SCAN", "program": "our DFT code", "energy_above_hull_meV_per_atom": 157, "magnetic_order": "antiferromagnetic", "kind_of_order_is_decided_in_this_method": false}, "notes_on_the_results": {"notes": ["The remaining notes are on the crystal's structure and ground state.", "The magnetic order is undecided, since the lowest states are too close to rank with confidence. DFT often gives a metal weak moments that the real one lacks, so this one's may not be real."]}, "run_times": {"this_property": ["Our DFT code, r²SCAN single point with Bader charges (26 atoms, 256 k-points, spin-polarised): 1.8 min on 16 vCPUs (AMD EPYC)."]}}